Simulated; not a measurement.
{"formula": "CaIrZn3", "space_group": "P4/nmm", "property": "plasma frequency and Fermi velocity", "method": {"name": "r²SCAN", "program": "The DFT code and BoltzTraP2 26.3.1", "known_error": "In our tests on 28 metals, its plasma frequencies missed the measured ones by 13% in the median and were mostly too high, most of all in the magnets Fe and FeSn, at 1.7 and 2.6 times the measured."}, "notes": ["BoltzTraP2 interpolated the bands from 120 irreducible k-points. The sums over the Fermi surface are at 300 K, without spin–orbit coupling. The plasma frequency is Drude's, unscreened. All electrons are taken to have one mean free path λ, which isn't calculated. Correlations that make electrons heavier are left out."], "structure": {"origin_choice": 2, "cell": {"a": 6.128, "c": 5.12}, "sites": [["Ca", "2a", 0.75, 0.25, 0], ["Ir", "2c", 0.25, 0.25, 0.2792], ["Zn", "2c", 0.25, 0.25, 0.804], ["Zn", "4e", 0, 0, 0.5]], "relaxed_in": "r²SCAN", "starting_structure": "a calculated one from the Open Quantum Materials Database"}, "values": {"plasma_frequency_eV": 3.96, "rms_fermi_velocity_1e5_m_per_s": 5.29, "resistivity_times_mean_free_path_1e-16_ohm_m2": 17.7, "lowest_plasma_frequency_eV": 3.94, "highest_plasma_frequency_eV": 3.97, "resistivity_times_mean_free_path_along_best_axis_1e-16_ohm_m2": 14.4, "resistivity_times_mean_free_path_along_worst_axis_1e-16_ohm_m2": 20.1}, "ground_state": {"method": "r²SCAN", "program": "dft", "energy_above_hull_meV_per_atom": 39, "magnetic_order": "none"}, "notes_on_the_results": {"notes": ["The plasma frequency is 3.97 eV in the ab plane and 3.94 along c, with a root mean square of 3.96. On their own k-mesh, these sums have 0.41 states per eV and atom at the Fermi level.", "The resistivity times λ is 20.1 × 10⁻¹⁶ Ω m² in the ab plane and 14.4 along c, with a harmonic mean of 17.7."]}, "run_times": {"this_property": ["r²SCAN single point with band energies (10 atoms, 250 k-points, bands at 54 k-points): 20 s on 4 vCPUs (AMD EPYC).", "r²SCAN single point with band energies, 2 runs (10 atoms, 250 k-points): 11 s (bands at 120 k-points) and 17 s (bands at 320 k-points) on 16 vCPUs (AMD EPYC).", "BoltzTraP2, band interpolation and Boltzmann transport, 2 runs (10 atoms, 4 bands): 4 s (54 irreducible k-points) and 4 s (120 irreducible k-points) on 4 vCPUs (Intel Xeon).", "Together these used 9.3 vCPU-minutes."]}}